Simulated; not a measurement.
{"formula": "SrSiO3", "space_group": "Pm-3m", "property": "point defect", "of": {"defect": "C on O's site"}, "method": {"name": "r²SCAN supercell at one k-point, searched from several starting structures in PBEsol, relaxed in VASP, given its energies by single points in our DFT code, corrected for its size, and set against HSE06's band edges", "program": "VASP 6.6.1 for the supercells' structures, with our DFT code for their energies, our DFT code for the band edges and the permittivity, and pydefect 0.10.1 for the correction", "known_error": "Twenty-four acceptors' levels were 0.26 eV from measured ones on average, and mostly too deep; formation energies were 0.5 eV off for Schottky and Frenkel pairs, nearly all in halides, and a like calculation of neutral oxygen vacancies was 0.8 eV off. All those tests but the oxygen vacancies' had VASP's energies for the supercells, and not our DFT code's. The cells weren't relaxed again in our DFT code, which would usually change the energies only slightly. A capture's relaxation and emission peak are more sensitive to that."}, "notes": ["No charge more positive than +4 was calculated, though it may reach one, so a level may be missing, and the formation energy too high. Each charge's spin was chosen at a k-point that splits degenerate levels, and in PBEsol unless another came close there, so a higher one may be the true one. Only the nearest neighbours are listed, so longer bonds may be left out. HSE06 often makes so wide a gap too narrow, by a few tenths of an eV or, in the widest, by over 2 eV, so levels may lie further from one edge or both than is given, and one just inside the true gap may be missed. The edges' error also passes into the formation energies of charged states, and of those with a shallow or localised carrier.", "The remaining notes are on the crystal's structure and ground state.", "The gap in r²SCAN is typically 20 to 30% too narrow, by our tests."], "caution": "Some of these results are doubtful; see the notes after them.", "structure": {"cell": {"a": 3.658}, "sites": [["Sr", "1a", 0, 0, 0], ["Si", "1b", 0.5, 0.5, 0.5], ["O", "3c", 0, 0.5, 0.5]], "relaxed_in": "r²SCAN", "starting_structure": "a calculated one from the Materials Project"}, "values": {"host_band_gap_eV": 4.71, "stable_charges": [4, 0, -1, -2], "further_charges_may_be_stable": true, "transition_levels": [{"charges": "+4/0", "above_valence_band_eV": 2.12, "below_conduction_band_eV": 2.59}, {"charges": "0/-1", "above_valence_band_eV": 3.56, "below_conduction_band_eV": 1.15}, {"charges": "-1/-2", "above_valence_band_eV": 4.39, "below_conduction_band_eV": 0.33}], "formation_energy_with_fermi_level_at_valence_band_top_eV": {"+4": null, "+2": 0.5, "+1": 2.42, "0": 3.98, "-1": 7.54, "-2": 11.93}, "formation_energy_with_fermi_level_in_mid_gap_eV": 3.98, "growth_for_these_energies": {"favours_the_defect": "most", "chemical_potentials_from_elements_at_0_K_eV": {"C": 0.0, "O": -4.23}, "in_equilibrium_with": ["the phases into which the crystal would decompose, in its place", "elemental C", "solid SiO₂ from the Materials Project", "solid SiC from the Materials Project"]}, "unpaired_electrons": {"+4": 0, "0": 2, "-1": 1, "-2": 0}, "capture_of_a_carrier": {"charge_before": -1, "captures": "hole", "zero_phonon_line_eV": 3.56, "relaxation_energy_eV": 1.07, "mean_phonon_energy_meV": 80, "huang_rhys_factor": 13.4, "classical_barrier_to_nonradiative_capture_eV": 1.45, "emission_peak_if_radiative_eV": 2.49, "emission_width_at_300_K_eV": 0.72}}, "ground_state": {"method": "r²SCAN", "program": "our DFT code", "energy_above_hull_meV_per_atom": 278, "magnetic_order": "none"}, "notes_on_the_results": {"notes": ["Charges from +4 to −2 were calculated, in a supercell of 80 atoms whose images lie 10.3 Å apart. There, at one mean-value k-point, away from Γ, VASP relaxed 24 defect structures with PBEsol, and then, with r²SCAN, the best at each charge that the defect held. A relaxation stops, often at its first step in the second functional, once it is predicted to gain under 4 meV more in the first or 8 meV in the second, and that gain is counted. One that runs out of steps may have up to 50 meV left. The size correction (after Kumagai and Oba) uses a static permittivity of 21.", "Aligned by the mean electrostatic potential, HSE06's valence-band top lies 0.89 eV below r²SCAN's, and its conduction-band bottom 0.08 eV above r²SCAN's, whose gap is 3.74 eV with the supercell's settings. Unless it is said below, a deep level stays put while those edges move, so its depth changes by that edge's shift.", "The formation energies and levels are from single points in our DFT code with r²SCAN, at the same k-point, on the structures that VASP relaxed: the perfect cell's and the defect's at charges of +4, +3, +2, +1, 0, −1 and −2. The elements' energies are our DFT code's too, as the chemical potentials are. The structures, the spins, the orbitals that decide which states count and the relaxation that follows a capture are VASP's. So are r²SCAN's own gap and band edges above, and the energy by which the perfect crystal traps a carrier, which therefore compares only roughly with the energies here.", "The level (+4/0) takes more than one electron at once (negative U), and there the charge +3 lies 1.68 eV higher, +2 lies 0.77 eV higher and +1 lies 0.56 eV higher.", "At a charge of −2, it has 2 Si at 1.74 Å and 4 Sr at 2.54 Å, where O had 2 Si at 1.83 Å and 4 Sr at 2.59 Å. At a charge of −1, with one unpaired electron and 63% of the atoms' spin on one C, it has 2 Si at 1.81 Å and 4 Sr at 2.57 Å, where O had 2 Si at 1.83 Å and 4 Sr at 2.59 Å. At a charge of 0, with two unpaired electrons and 67% of the atoms' spin on one C, it has 2 Si at 1.89 Å and 4 Sr at 2.62 Å, where O had 2 Si at 1.83 Å and 4 Sr at 2.59 Å. At a charge of +4, it has 2 O at 1.26 to 1.31 Å, 1 Si at 1.73 Å and 2 Sr at 2.58 to 2.72 Å, where O had 2 Si at 1.83 Å and 4 Sr at 2.59 Å (of which 2 Sr are now 3.26 to 3.53 Å away and 1 Si is now 3.58 Å away), and lies 1.5 Å off the site, and one O atom has moved 2.3 Å towards the defect's site.", "At a charge of +2 it or the atoms near it can rearrange, but the best such structure that was found misses being stable by 0.77 eV where it comes nearest: it has 1 O at 1.35 Å, 2 Si at 1.87 to 2.02 Å and 4 Sr at 2.72 Å, where O had 2 Si at 1.83 Å and 4 Sr at 2.59 Å, and one O atom has moved 1.1 Å towards the defect's site.", "These energies put the crystal 222 meV per atom above its competing phases of other formulas, so it is taken as level with them, which narrows the chemical potentials' range or fixes them.", "At a charge of −1 the defect can capture a hole from the valence-band top, which frees 3.56 eV. The atoms then move, by 1.3 amu^½ Å in mass-weighted distance, and give 1.07 eV to phonons, so the emission peaks at 2.49 eV. Of that relaxation, 0.50 eV is the correction for the cell's size, mostly for the ions' polarisation beyond it. The motion and its forces are only those within the cell. By the forces that set off that motion, the phonons' mean energy is 80 meV, and so the Huang–Rhys factor is 13. That makes the band 0.69 eV wide at half its height in the cold, and 0.72 eV at 300 K. The two states' parabolas cross 1.5 eV up, which is the classical barrier to capture without light. Any error in HSE06's gap passes into these energies. Stiff modes rule the phonons' mean energy, so the Huang–Rhys factor is a lower bound. The hole is taken from its band's edge, though by this method it first traps itself in this crystal, by 0.32 eV, which would lower the zero-phonon line by as much. In our tests in GaN, this method's emission peaks were 0.15 to 0.9 eV too low.", "With the Fermi level at the valence-band top, the formation energy is −0.71 eV at a charge of +3. By these runs that charge is never stable.", "O₂ is taken as no richer than at 1000 K and 1 bar, and all else is at 0 K. With the Fermi level near enough to the valence-band top its energy is below zero, so it would form until it had pushed the Fermi level back. No growth is in equilibrium with so unstable a crystal. Its own atoms' chemical potentials are on average 0.22 eV higher than those that are used, and one element's may be many times that, which would shift the formation energies, but not the levels.", "At one or more charges, the potentials at the distant atoms, on which the correction for the supercell's size is aligned, disagree among themselves. So that correction is unusually uncertain there, and the values that it's likeliest to spoil aren't given.", "The remaining notes are on the crystal's structure and ground state.", "The crystal lies 278 meV per atom above another structure of this formula, a measured one (COD 2006166) in space group C2/c."]}, "run_times": {"this_property": ["Our DFT code, r²SCAN single point (5 atoms, 256 k-points): 5 s on 4 vCPUs (Intel Xeon Platinum 8259CL).", "Our DFT code, HSE06 single point with band energies (5 atoms, 5×5×5 k-mesh, bands at 1 k-point): 6 s on 16 vCPUs (AMD EPYC).", "Our DFT code, r²SCAN single point with band energies (5 atoms, 500 k-points, bands at 4 k-points): 5 s on 4 vCPUs (AMD EPYC).", "Our DFT code, r²SCAN DFPT Γ-point phonons, permittivity and Born charges with their ground state (5 atoms, 256 k-points, further k-points of its own for the field's response): 11 s on 4 vCPUs (AMD EPYC).", "pydefect, finite-size charge corrections, 26 runs: 2 to 3 s each on 4 vCPUs, summing to 55 s.", "Our DFT code, r²SCAN single point, 8 runs (80 atoms, 1 k-point): from 12 s (charged cell) to 34 s (spin-polarised, charged cell) on 4 vCPUs (Intel Xeon), summing to 2.9 min.", "Its runs, timed or not, include those on the perfect crystal, and any on an element, but not those behind its hull of competing phases."]}}